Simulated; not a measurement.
{"formula": "Li2Sn(OH)6·2H2O", "space_group": "P2_1/c", "property": "lattice thermal conductivity", "of": {"temperature_K": 300}, "method": {"name": "the phonons' Boltzmann equation with three-phonon, four-phonon and isotope scattering, and wave-like tunnelling between branches, on forces from r²SCAN+rVV10", "program": "The DFT code, and phono3py 4.13, with our own scripts for the force constants, the four-phonon rates and the isotopes' scattering", "known_error": "In our test of r²SCAN+rVV10 near 300 K on 14 crystals of layers or chains, and none of molecules, it was typically a factor of 1.4 from the measured value, and mostly too high. None of those was a metal or a magnet, or held hydrogen. Our first tests had four-phonon rates from the quartic constants alone. With this record's method, on r²SCAN's or r²SCAN+rVV10's forces from the DFT code, 68 crystals' conductivities near 300 K lay a median of 12% above their measured values, and missed them by a factor of 1.3 on average. Most of those have no molecular ion."}, "notes": ["The conductivity is a mean over directions, for the perfect lattice as it is at 0 K, whether or not that survives to this temperature.", "The force constants were fitted to the forces in 70 randomly displaced supercells, with Born charges found by perturbation theory with r²SCAN.", "Across weak bonds the value is the least sure: in three layered crystals, other random supercells moved it by 11 to 24%, and the ratio of the best direction to the worst by up to 37%.", "The strongest bonds set the cubic forces' share, which says little of a loosely held atom.", "The carriers' medians are weighted by the heat that each mode carries, and that of the free path needn't be the product of the other two. These medians follow whichever modes still carry the heat, so more scattering can raise them.", "The carriers' speed along a direction is only its part that way, and the figures that name no direction are of the mean.", "Branches are counted from the lowest at each wavevector.", "The phonons' mesh has 105 wavevectors, and a listed mode's share of the heat is that of all its equivalent wavevectors together. The modes nearest Γ also stand for the longer waves that the mesh misses, so their shares, and those of the lowest frequencies, depend on the mesh.", "Tunnelling between branches is in the conductivity, and is left out of the shares of the heat and of the medians.", "Hydrogen's zero-point motion is large, and its effect on the force constants is left out. In our test, r²SCAN gave LiH 1.5 times its measured conductivity, and NaH 3 times a pressed pellet's.", "An element's sites are numbered in the order in which the structure lists them.", "Wavevectors q are in the reciprocal axes of the conventional cell.", "The values leave out spin–orbit coupling.", "The remaining notes are on the crystal's structure and ground state.", "The gap in r²SCAN+rVV10 is typically 20 to 30% too narrow, by our tests."], "structure": {"cell": {"a": 6.043, "b": 10.284, "c": 5.957, "beta": 117.98}, "sites": [["Li", "4e", 0.3274, 0.0665, 0.655], ["Sn", "2a", 0, 0, 0], ["O", "4e", 0.0896, 0.1165, 0.7721], ["O", "4e", 0.2111, 0.1202, 0.3074], ["O", "4e", 0.3261, 0.6057, 0.6051], ["O", "4e", 0.3497, 0.6281, 0.1792], ["H", "4e", 0.0646, 0.6227, 0.8894], ["H", "4e", 0.1507, 0.2103, 0.2885], ["H", "4e", 0.3014, 0.6972, 0.6328], ["H", "4e", 0.3594, 0.6242, 0.3515], ["H", "4e", 0.477, 0.1314, 0.3036]], "relaxed_in": "r²SCAN+rVV10", "starting_structure": "a measured one from the Crystallography Open Database"}, "values": {"conductivity_W_per_m_K": 6.7, "conductivity_by_axis_W_per_m_K": {"a": 8.4, "b": 4.0, "c": 7.8}, "isotopically_pure_conductivity_W_per_m_K": 6.8, "conductivity_in_100_nm_grains_W_per_m_K": 4.5, "conductivity_by_axis_within_one_100_nm_grain_W_per_m_K": {"a": 5.6, "b": 2.8, "c": 5.1}, "frequency_below_which_heat_is_carried_in_100_nm_grains_cm-1": {"50%": 69, "90%": 202}, "percent_of_heat_by_the_lowest_three_branches_in_100_nm_grains": 52, "lattice_thermal_diffusivity_mm2_per_s": 2.6, "isochoric_heat_capacity_MJ_per_m3_K": 2.61, "heat_carriers": {"median_free_path_nm": 40, "median_speed_km_per_s": 2.6, "median_lifetime_ps": 13, "percent_of_heat_capacity_that_carries_half_the_heat": 1.1}, "heat_carriers_along_the_best_direction": {"median_speed_km_per_s": 2.3, "median_lifetime_ps": 13, "percent_of_heat_capacity_that_carries_half_the_heat": 0.58}, "heat_carriers_along_the_worst_direction": {"median_speed_km_per_s": 1.8, "median_lifetime_ps": 8.5, "percent_of_heat_capacity_that_carries_half_the_heat": 0.34}, "frequency_below_which_heat_is_carried_cm-1": {"50%": 59, "90%": 158}, "percent_of_heat_by_frequency_cm-1": {"0 to 25": 7, "25 to 50": 27, "50 to 75": 36, "75 to 100": 14, "100 to 125": 3, "125 to 150": 2, "150 to 175": 2, "175 to 200": 2, "200 to 225": 2, "225 to 250": 1, "over 250": 4}, "percent_of_heat_by_branch": {"1": 27, "2": 22, "3": 13, "4": 11, "5": 11, "6": 2, "7 to 126": 13}, "modes_that_carry_the_most_heat": [{"branch": 1, "at": "q = (0, 1/3, 1/7)", "equivalent_wavevectors": 4, "frequency_cm-1": 37, "speed_km_per_s": 2.9, "lifetime_ps": 38, "percent_of_heat": 3.8}, {"branch": 2, "at": "q = (0, 0, 1/7)", "equivalent_wavevectors": 2, "frequency_cm-1": 30, "speed_km_per_s": 3.3, "lifetime_ps": 62, "percent_of_heat": 3.7}, {"branch": 3, "at": "q = (0, 0, 1/7)", "equivalent_wavevectors": 2, "frequency_cm-1": 53, "speed_km_per_s": 5.4, "lifetime_ps": 20, "percent_of_heat": 3.3}, {"branch": 1, "at": "q = (1/5, 1/3, 0)", "equivalent_wavevectors": 4, "frequency_cm-1": 46, "speed_km_per_s": 2.9, "lifetime_ps": 28, "percent_of_heat": 2.9}, {"branch": 2, "at": "q = (1/5, 0, −1/7)", "equivalent_wavevectors": 2, "frequency_cm-1": 37, "speed_km_per_s": 3.1, "lifetime_ps": 40, "percent_of_heat": 2.8}, {"branch": 1, "at": "q = (1/5, 1/3, −1/7)", "equivalent_wavevectors": 4, "frequency_cm-1": 42, "speed_km_per_s": 2.7, "lifetime_ps": 31, "percent_of_heat": 2.8}, {"branch": 4, "at": "q = (1/5, 0, −1/7)", "equivalent_wavevectors": 2, "frequency_cm-1": 67, "speed_km_per_s": 5.2, "lifetime_ps": 13, "percent_of_heat": 2.7}, {"branch": 2, "at": "q = (0, 1/3, 0)", "equivalent_wavevectors": 2, "frequency_cm-1": 24, "speed_km_per_s": 2.1, "lifetime_ps": 76, "percent_of_heat": 2.7}], "heat_capacity_weighted_anharmonic_linewidth_percent_of_frequency": 1.9, "cubic_forces_at_classical_thermal_displacements_percent_of_harmonic": 21, "four_phonon_percent_of_heat_carrying_phonons_scattering": 7, "tunnelling_percent_of_conductivity": 6}, "ground_state": {"method": "r²SCAN+rVV10", "program": "dft", "energy_above_hull_meV_per_atom": 0, "magnetic_order": "none"}, "notes_on_the_results": {"notes": ["The isotopes' scattering is by Tamura's formula, with each atom's density of modes from our own sum over 7,936 wavevectors, in place of phono3py's widths.", "The four-phonon rates are our own sum of the golden rule. Beside the quartic constants, their amplitude has the cubic ones in second order, which cancel much of the quartic term where stiff bonds swing.", "Resonances, which the three-phonon rates already count, are subtracted from the four-phonon ones, and a rate that then falls below zero is set to zero.", "The mean conductivity may not be converged, since in the relaxation-time approximation it changes by 12% between a coarser mesh of phonons and this one.", "The conductivity along b may not be converged, since the mesh of phonons has no more wavevectors along b than the coarser one that checks it.", "The value along a is rough, since in the relaxation-time approximation it changes by 37% between a coarser mesh of phonons and this one.", "The conductivity would be 7% higher without four-phonon scattering, and 1% lower in the relaxation-time approximation.", "Our own correction for the longest sound waves, which phono3py's mesh samples poorly, gives 18% of the conductivity.", "The grains' walls are taken to scatter every phonon. The conductivity in grains includes 0.43 W/(m K) of tunnelling, which was calculated again with the walls' scattering added to the modes' widths. The values by axis within one grain include tunnelling.", "Tunnelling isn't calculated again for the mean values without four-phonon scattering and with one isotope of each element, but is held at 0.43 W/(m K).", "By the fitted force constants, the lowest optical mode at Γ is 39 cm⁻¹, moving the atoms mostly along c, with 48% of its kinetic energy on Sn and 44% on O (12% on O1 and 12% on O2); and the lowest mode of the waves that double the cell, at q = (0, 1/2, 0), is 27 cm⁻¹, moving the atoms mostly along c, with 46% of its kinetic energy on O (12% on O1 and 12% on O2) and 46% on Sn. Under 40 cm⁻¹ the fit can be off by tens of cm⁻¹, and can hide a weak instability. A mode can be low because its atoms are heavy, so these shares needn't show which atom is held most loosely.", "A separate calculation of its harmonic spectrum, by frozen waves, found no imaginary mode at its own wavevectors."]}, "run_times": {"this_property": ["Drawing of randomly displaced supercells: 8 s on 4 vCPUs (AMD EPYC).", "r²SCAN+rVV10 single point, 74 runs: from 7 s (126 atoms, 2 k-points) to 22 s (210 atoms, 2 k-points) on 16 vCPUs, summing to 15 min.", "r²SCAN DFPT permittivity and Born charges with their ground state (42 atoms, 32 k-points, further k-points of its own for the field's response): 17 s on 16 vCPUs (AMD EPYC).", "phono3py and our own script, phonon Boltzmann transport with three-phonon scattering and randomly sampled four-phonon processes, after a fit of force constants to given forces (42 atoms, 105 three-phonon q-points): 47 min on 16 vCPUs (AMD EPYC).", "Together these used 17 vCPU-hours."]}}